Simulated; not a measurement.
{"formula": "Na3CuTi3S8", "space_group": "R-3m", "property": "electric field gradients and quadrupole couplings", "method": {"name": "r²SCAN", "program": "dft", "known_error": "In our tests on 74 crystals, none a known magnet or with a U, 83 quadrupole couplings lay typically 10% from the measured ones, but small ones can be far off, and in four salts with nearly degenerate d orbitals Fe's Mössbauer splittings were mostly 1.6 to 3 times too large."}, "notes": ["The gradients are for atoms at rest. Vzz is the tensor's principal value of largest size. A coupling is the size of eQVzz/h, for the isotope's tabulated quadrupole moment Q (Stone, IAEA, INDC(NDS)-0833, 2021). A site's number counts its element's sites in the structure's order.", "The gradients are those of the magnetic state, whose order, uneven filling of the orbitals or slight distortion can give a site a gradient or an asymmetry that the structure's symmetry forbids. Where it makes a site's atoms differ, the largest is given. An NQR line leaves out the hyperfine field of that order, which would split it."], "caution": "Some of these results are doubtful; see the notes after them.", "values": {"sites": {"Na": {"Vzz_1e21_V_per_m2": -0.45, "asymmetry": 0.58, "isotope": "23Na", "quadrupole_coupling_size_MHz": 1.13, "highest_NQR_line_MHz": 0.596}, "Cu": {"Vzz_1e21_V_per_m2": 2.1, "asymmetry": 0.0, "Vzz_axis": "along c", "isotope": "63Cu", "quadrupole_coupling_size_MHz": 11.2, "highest_NQR_line_MHz": 5.58}, "Ti": {"Vzz_1e21_V_per_m2": 3.19, "asymmetry": 0.08, "isotope": "49Ti", "quadrupole_coupling_size_MHz": 19.1, "highest_NQR_line_MHz": 4.08}, "S1": {"Vzz_1e21_V_per_m2": -0.71, "asymmetry": 0.0, "isotope": "33S", "quadrupole_coupling_size_MHz": 1.19, "highest_NQR_line_MHz": 0.593}, "S2": {"Vzz_1e21_V_per_m2": 1.71, "asymmetry": 0.68, "isotope": "33S", "quadrupole_coupling_size_MHz": 2.87, "highest_NQR_line_MHz": 1.54}}}, "structure": {"cell": {"a": 7.075, "c": 19.868}, "sites": [["Na", "9d", 0.5, 0, 0.5], ["Cu", "3a", 0, 0, 0], ["Ti", "9e", 0.5, 0, 0], ["S", "6c", 0, 0, 0.2626], ["S", "18h", 0.1635, 0.8365, 0.5987]], "relaxed_in": "r²SCAN", "starting_structure": "a calculated one from the Alexandria database"}, "ground_state": {"method": "r²SCAN", "program": "dft", "energy_above_hull_meV_per_atom": 69, "magnetic_order": "ferrimagnetic", "kind_of_order_is_decided_in_this_method": false}, "notes_on_the_results": {"notes": ["By Löwdin's projections, Cu's d orbitals hold 9.59 electrons, and dxy + dx²−y² − (dxz + dyz)/2 − dz² is +0.04, with z along the axis of Vzz. These counts move charge from anions to cations, so they compare only between sites with like neighbours, and to about 0.03 electron. A positive imbalance makes Vzz more positive, but uneven p orbitals, which aren't counted, often outweigh it.", "At Na, Ti, S1 and S2, a coarser mesh of k-points may change the gradient by up to a quarter, or by 0.04 × 10²¹ V/m² where it is small.", "The remaining notes are on the crystal's structure and ground state.", "DFT often gives a metal weak moments that the real one lacks, so this one's may not be real."]}, "run_times": {"this_property": ["r²SCAN single point with electric field gradients, 2 runs (15 atoms, spin-polarised): 35 s (9×9×9 k-mesh) and 45 s (7×7×7 k-mesh) on 16 vCPUs (Intel Xeon).", "r²SCAN single point (15 atoms, 400 k-points, spin-polarised): 39 s on 16 vCPUs (Intel Xeon).", "Together these used 32 vCPU-minutes."]}}